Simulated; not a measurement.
{"formula": "SrPt2Ga2", "space_group": "I4/mmm", "property": "relaxed structure and formation energy", "method": {"name": "r²SCAN", "program": "our DFT code", "known_error": "On alloys and other crystals with few anions or none in our tests, it missed measured formation enthalpies by 0.05 eV per atom and volumes by 1.5% on average. Its competing phases and elements may have used any of our builds. Put on one zero, their energies agreed within 0.13 meV per atom in nine of ten, but about one magnetic run in fifty ended in another state."}, "notes": ["A learned potential took the relaxation's first steps, and DFT finished it. No distortion of lower symmetry was looked for, except any that an order of spins or orbitals brings, so the crystal may be unstable against one.", "The values with spin–orbit coupling rest on a further run, with no atom moved. All the others leave it out. In our tests on six compounds, our DFT code and VASP differed by 0.01 eV per atom on average in the coupling's effect on the formation energy.", "The hull is built from a list of measured and predicted phases of these elements, in the same method. Most of those were relaxed by a learned potential and then loosely by DFT, which in a few left the potential's cell as it was.", "In our tests the cohesive energies of 22 transition metals missed by 0.4 eV per atom on average, and a compound carries its elements' errors in proportion.", "The states at the Fermi level are averaged over about 0.1 eV.", "The formation energy is relative to fcc Sr (ferromagnetic in r²SCAN, unlike the real metal; the moments lower that metal by about 8 meV per Sr atom), fcc Pt and α-Ga."], "values": {"formation_energy_eV_per_atom": -0.871, "energy_above_hull_meV_per_atom": 64, "cohesive_energy_eV_per_atom": 4.64, "band_gap_eV": 0.0, "states_at_fermi_level_per_eV_per_atom": 0.38, "unenhanced_sommerfeld_coefficient_mJ_per_K2_per_mol_of_atoms": 0.9, "density_g_per_cm3": 10.53, "volume_Å3_per_atom": 19.47, "magnetic_order": "none", "formation_energy_with_spin_orbit_eV_per_atom": -0.851, "band_gap_with_spin_orbit_eV": 0.0, "states_at_fermi_level_with_spin_orbit_per_eV_per_atom": 0.34, "dimensions_of_bonding": 3, "is_polar": false, "nearest_neighbours_Å": {"Pt–Ga": 2.52, "Sr–Ga": 3.27}, "neighbours": {"Sr": "8 Ga at 3.27 Å and 8 Pt at 3.47 Å", "Pt": "4 Ga at 2.52 Å, 4 Pt at 2.97 Å and 4 Sr at 3.47 Å [distorted cuboctahedron]", "Ga": "4 Pt at 2.52 Å, 1 Ga at 2.72 Å and 4 Sr at 3.27 Å"}, "lowest_mixture_of_other_formulas": [{"formula": "SrPt3Ga2", "space_group": "P6/mmm", "share_of_atoms": 0.48, "formation_energy_eV_per_atom": -0.947, "structure_is_by_analogy": true}, {"formula": "Sr2Pt3Ga5", "space_group": "Ibam", "share_of_atoms": 0.4, "formation_energy_eV_per_atom": -0.857, "structure_is_from": "Alexandria"}, {"formula": "SrPtGa", "space_group": "P2_13", "share_of_atoms": 0.12, "formation_energy_eV_per_atom": -0.92, "structure_is_from": "Alexandria"}], "energy_above_that_mixture_meV_per_atom": 37}, "structure": {"cell": {"a": 4.201, "c": 11.036}, "sites": [["Sr", "2a", 0, 0, 0], ["Pt", "4d", 0, 0.5, 0.25], ["Ga", "4e", 0, 0, 0.3768]], "relaxed_in": "r²SCAN", "before_relaxation": {"source": "a calculated one from the Alexandria database", "space_group": "I4/mmm", "cell": {"a": 4.426, "c": 10.438}, "sites": [["Sr", "2a", 0, 0, 0], ["Pt", "4d", 0, 0.5, 0.25], ["Ga", "4e", 0, 0, 0.37]]}}, "notes_on_the_results": {"notes": ["The crystal lies 64 meV per atom above another structure of this formula, one from Alexandria in space group P4/nmm. That structure has a formation energy of −0.935 eV per atom and 19.8 Å³ per atom, and is listed with 10 atoms in its primitive cell. On its own mesh of k-points, that structure's gap is zero in r²SCAN.", "No lower state came from starting with parallel spins."]}, "run_times": {"relaxation_and_ground_state": ["The learned potential PET-MAD, first guess at the structure, which DFT may not use (5 atoms): 9 s on 4 vCPUs (AMD EPYC).", "Our DFT code, r²SCAN single point, 5 runs (5 atoms): from 8 s (128 k-points, spin-polarised) to 19 s (864 k-points) on 4 vCPUs (Intel Xeon), summing to 70 s.", "Our DFT code, r²SCAN relaxation, 3 runs (5 atoms): from 14 s (400 k-points, 2 steps) to 30 s (400 k-points, 12 steps) on 4 vCPUs (Intel Xeon), summing to 66 s.", "Our DFT code, r²SCAN single point with band energies (5 atoms, 512 k-points, bands at 187 k-points): 28 s on 4 vCPUs (Intel Xeon).", "Our DFT code, r²SCAN single point with density of states (5 atoms, 243 k-points, 1,944-point k-mesh for the density of states): 13 s on 4 vCPUs (Intel Xeon).", "Our DFT code, r²SCAN+SOC single point with density of states (5 atoms, 243 k-points, 1,944-point k-mesh for the density of states): 18 s on 16 vCPUs (Intel Xeon).", "Together these used 17 vCPU-minutes."]}}